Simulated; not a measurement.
{"formula": "Pt3Si", "space_group": "Pnma", "property": "dilute substitutional solute", "of": {"solute": "Ba"}, "method": {"name": "r²SCAN supercell, relaxed in a fixed cell and corrected for its strain", "program": "dft", "known_error": "In pure non-magnetic metals, plain r²SCAN missed 22 measured heats of solution by 0.13 eV on average and up to 0.5, 32 changes of volume by 0.6 Å³ and up to 3.8, with transition metals' the worst, and 18 bindings with a vacancy by 0.07 eV and up to 0.2, and all three heats at saturation were 0.3 to 0.7 eV too high; no compound was checked."}, "notes": ["One atom of Ba took the place of one of Si or Pt in a supercell of 64 atoms that repeats every 11.0 Å, and the atoms were relaxed in the fixed cell. Each of three unlike sites was calculated.", "An element's sites are numbered in the order in which the structure lists them.", "The values leave out spin–orbit coupling."], "structure": {"cell": {"a": 5.656, "b": 7.574, "c": 5.54}, "sites": [["Pt", "4c", 0.0043, 0.25, 0.0796], ["Pt", "8d", 0.1807, 0.0482, 0.6867], ["Si", "4c", 0.4127, 0.25, -0.0023]], "relaxed_in": "r²SCAN", "starting_structure": "a calculated one from the Materials Project"}, "values": {"replaces": "Si", "heat_of_solution_from_its_element_eV": 1.66, "chemical_potential_of_the_replaced_atom_for_that_heat_from_its_element_eV": -2.41, "heat_of_solution_at_saturation_eV": 5.06, "change_of_volume_Å3_per_solute_atom": 20.0}, "ground_state": {"method": "r²SCAN", "program": "dft", "energy_above_hull_meV_per_atom": 72, "magnetic_order": "none"}, "notes_on_the_results": {"notes": ["Its heat of solution on Si is 1.66 eV, counted from bcc Ba (space group Im-3m). By these energies the host lies above a mixture of other phases, and so can't grow in equilibrium. The conditions that those would set stand in for its growth, with a chemical potential, counted from the element at 0 K, of −2.41 eV for Si. The heat would be 1.71 eV on Pt1 and 2.35 eV on Pt2. At saturation the heat on Si is 5.06 eV, with chemical potentials, counted from the elements at 0 K, of −3.40 eV for Ba and −2.41 eV for Si, in equilibrium with elemental Pt, solid Pt₅Si₂ from our own calculations and solid BaPt₅ from the Materials Project. That heat depends on how stable solid Pt₅Si₂ really is, for which only a predicted structure was used. The higher the heat at saturation, the less dissolves. The host lies 72 meV per atom above its competing phases of other formulas, and is taken as level with them for the chemical potentials, which is a convention: setting them by the host and some of those phases could move a heat by many times that much.", "With the Ba on Si, relaxing moves the nearest atoms: 8 Pt by between 0.04 Å inwards and 0.81 Å outwards. The Ba ends 0.63 Å off the site, and as nearest neighbours has 12 Pt at 2.78 to 3.25 Å. By the cell's stress and the host's bulk modulus, each atom of Ba would swell the crystal by 20.0 Å³, or 135% of a mean atom's volume. For the fixed cell's strain, 0.21 eV has been taken off its energy there. For a large misfit, larger cells changed the heats by up to 0.2 eV in our three tests, and may change them by more. One Si lies 7.6 Å away, about as far as the supercell reaches, yet its bond to one Pt, which is 6.0 Å from the defect, goes from 2.65 to 2.55 Å. So the distortion may be that of the defect and its copies together, and a lone one's may differ. This state has no moments, and no run started with one on the solute.", "On Pt1 the Ba would change the volume by +23.9 Å³, and has 10 Pt at 2.95 to 3.36 Å and 4 Si at 2.96 to 3.45 Å. On Pt2 it would change the volume by +24.5 Å³, ends 0.51 Å off the site, and has 10 Pt at 2.86 to 3.26 Å and 3 Si at 2.95 to 3.01 Å.", "No site between the atoms was calculated. Each cell was relaxed again after the Ba had been pushed 0.3 Å off its place, so that no symmetry could hold it. That gained no more than 0.02 eV. A lower form may still have been missed. Zero-point motion and the entropy of vibrations are left out."]}, "run_times": {"this_property": ["Choice of a supercell: 3 s on 16 vCPUs (AMD EPYC).", "r²SCAN single point (16 atoms, 576 k-points): 18 s on 16 vCPUs (AMD EPYC).", "r²SCAN single point, 8 runs: from 17 s (16 atoms, 576 k-points) to 4.7 min (64 atoms, 144 k-points) on 16 vCPUs (AMD EPYC), summing to 15 min.", "r²SCAN relaxation in a fixed cell, 9 runs (64 atoms, 16 k-points): from 49 s (5 steps) to 2.2 min (10 steps) on 16 vCPUs (AMD EPYC), summing to 12 min.", "Together these used 7.3 vCPU-hours.", "Its runs, timed or not, include those on the perfect crystal, but not any shared ones behind its elements' energies and its competing phases."]}}